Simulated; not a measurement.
{"formula": "CaNiNb2N4", "space_group": "Cmcm", "property": "Bader charges", "method": {"name": "r²SCAN, with Bader's analysis of the density", "program": "our DFT code", "known_error": "In our tests on over 100 crystals, our DFT code's and VASP's mean charges of an element differed by 0.01 e in the median, and by about 0.3 e at most, in perchlorates, where our DFT code's match a calculation with all the electrons."}, "notes": ["Sites are numbered by element in the order of the structure's list, and are given only where an element's atoms differ by 0.05 e or more.", "A Bader charge is not an oxidation state: in a salt it's usually smaller, and in an alloy it also counts how the atoms share the space.", "Our own script averages the atoms' charges, and gives any maximum of the density on a bond between two like atoms of a non-metal or metalloid to those atoms.", "Electrons between the atoms, as in an electride, count as an atom's unless the density has a maximum there."], "caution": "The crystal's structure or ground state is in some doubt; see the notes after the results.", "structure": {"cell": {"a": 3.131, "b": 10.568, "c": 10.774}, "sites": [["Ca", "4c", 0, 0.107, 0.25], ["Ni", "4c", 0, 0.8385, 0.25], ["Nb", "8f", 0, 0.3685, 0.0573], ["N", "4a", 0, 0, 0], ["N", "4c", 0, 0.4427, 0.25], ["N", "8f", 0, 0.2702, 0.6079]], "relaxed_in": "r²SCAN", "starting_structure": "a calculated one from the Alexandria database"}, "values": {"mean_charges_e": {"Ca": 1.48, "Ni": 0.51, "Nb": 2.21, "N": -1.6}, "charges_of_unlike_sites_e": {"N1": -1.68, "N2": -1.51, "N3": -1.6}, "mean_basin_volumes_Å3": {"Ca": 11.0, "Ni": 9.2, "Nb": 10.3, "N": 12.0}}, "ground_state": {"method": "r²SCAN", "program": "our DFT code", "energy_above_hull_meV_per_atom": 53, "magnetic_order": "ferromagnetic", "kind_of_order_is_decided_in_this_method": false}, "notes_on_the_results": {"notes": ["The remaining notes are on the crystal's structure and ground state.", "The magnetic order is undecided, since the lowest states are too close to rank with confidence. DFT often gives a metal weak moments that the real one lacks, so this one's may not be real."]}, "run_times": {"this_property": ["Our DFT code, r²SCAN single point with Bader charges (16 atoms, 576 k-points, spin-polarised): 70 s on 16 vCPUs (AMD EPYC)."]}}